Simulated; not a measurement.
{"series": "Crystals of Zn2 with 2 ligands bound by 5 C", "what_changes": "the ligands, or the crystal's form", "about": "These values are gathered from the members' own records, and the series may have further members that aren't given here. A pair of members is compared in the methods that have both. The methods disagree on it if two put it in opposite orders, each by more than any stated margin, and it's otherwise too close to tell if one is within that margin. Signs are counted likewise. A percentage is null where the mean size is within the margin. Agreement between methods doesn't show that they're right.", "quantities": [{"quantity": "the static energy of sublimation, in kJ/mol", "methods_and_checks": ["Plane-wave PAW DFT in VASP 6.6.1, at 520 eV, without spin–orbit coupling. rev-vdW-DF2 relaxed the crystal, with its cell and in its starting symmetry unless a mode at Γ proved clearly unstable, and the free molecule. r²SCAN-D4, r²SCAN+rVV10 and, in all but the dearest crystals, PBE0-D4 are single points on those structures. The compound is taken to stay this crystal and to evaporate whole: melting, other crystal forms, the loss of a ligand and decomposition weren't calculated, so a value doesn't show that it can be sublimed. In a check against measurements, rev-vdW-DF2 met our marks for enthalpies and temperatures, but missed our mark for changes between like compounds. They're mostly halides, carbonyls, cyclopentadienyls and β-diketonates, with no amide or alkoxide. Some vibrations, single points and gases' shapes were redone after its first scores. On 69 measured crystals the enthalpy's mean error was 13% in rev-vdW-DF2, 13% in r²SCAN-D4, 19% in r²SCAN+rVV10 and 11% in PBE0-D4, with biases of +8%, +3%, +17% and +3%. Part of that is the measurements', as two of one compound differ by 13% on average, in the 39 that have several. In rev-vdW-DF2 the change between 92 like pairs was off by 14 kJ/mol (81% of its mean size), with the right sign in 40 of the 53 changes of 10 kJ/mol or more. On 29, the kelvins at which a measured pressure is reached were off by 8%, 12%, 8% and 12%, in that order of methods, and the pressures by a mean 1.0, 1.6, 1.0 and 1.7 powers of ten. For the 16 metal-organics, hypothetical packings included, log10 of the calculated pressure over the measured one averaged +1.2, +1.9, +0.1 and +2.4, and 9 M(acac)3's entropies of sublimation were 12 to 20% too high, which r²SCAN+rVV10's high enthalpies offset. Hypothetical packings were off by 24% in 25 enthalpies and 15% in 6 temperatures, in rev-vdW-DF2. The worst temperature, ZrBr4's, was off by -44%."], "members": [{"member": "Zn2(C5Me5)2 (C5Me5 is Cc1c(C)c(C)[c-](C)c1C) in P-1, COD 2103021", "note": "Free Zn2(C5Me5)2 has 3 modes under 15 cm⁻¹ in size. Unless it's only a group's turning, such a mode swings too far in the harmonic model, and each may overstate the pressure two to four times.", "rev-vdW-DF2": 135.9, "r²SCAN-D4": 120.8, "r²SCAN+rVV10": 141.6, "PBE0-D4": 115.5}, {"member": "Zn2(C11H17)2 (C11H17 is CCc1c(C)c(C)[c-](C)c1C) in P-1, COD 4108986", "rev-vdW-DF2": 145.5, "r²SCAN-D4": 128.7, "r²SCAN+rVV10": 151.0, "PBE0-D4": 122.1}], "agreement": {"margin": 2.0, "all methods": {"on_each_member's_sign": {"agree": 2, "disagree": 0}, "on_each_pair's_order": {"agree": 1, "disagree": 0}}, "r²SCAN-D4 against rev-vdW-DF2": {"on_each_member's_sign": {"agree": 2, "disagree": 0}, "on_each_pair's_order": {"agree": 1, "disagree": 0}, "mean_difference": -16.0, "mean_absolute_difference_as_percent_of_the_mean_size": 11.3, "mean_absolute_difference_in_changes_between_members_as_percent_of_their_mean_size": 17.7}, "r²SCAN+rVV10 against rev-vdW-DF2": {"on_each_member's_sign": {"agree": 2, "disagree": 0}, "on_each_pair's_order": {"agree": 1, "disagree": 0}, "mean_difference": 5.6, "mean_absolute_difference_as_percent_of_the_mean_size": 4.0, "mean_absolute_difference_in_changes_between_members_as_percent_of_their_mean_size": 2.1}, "PBE0-D4 against rev-vdW-DF2": {"on_each_member's_sign": {"agree": 2, "disagree": 0}, "on_each_pair's_order": {"agree": 1, "disagree": 0}, "mean_difference": -21.9, "mean_absolute_difference_as_percent_of_the_mean_size": 15.6, "mean_absolute_difference_in_changes_between_members_as_percent_of_their_mean_size": 31.3}}}]}